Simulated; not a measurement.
{"material": "amorphous SiO₂/largely crystalline HfO₂ with an oxide layer of 50% Lu and 50% Ti", "family": "dipole layers between amorphous silica and largely crystalline hafnia", "design": {"dopant": "Lu", "codopant": "Ti", "share": 50}, "added_cations_1e14_per_cm2": {"Lu": 3.63, "Ti": 3.63}, "method": "Learned potentials made this structure. NEP89 quenched the two films, and PET-MAD relaxed them, and then, with every mass set to 25 u, melted the middle of the stack at 5000 K, held it at 3200 K for 4.5 ps, cooled it to 1400 K in 9 ps and then to 100 K, and relaxed it. r²SCAN at 500 eV (PAW, Γ point, dipole correction) then relaxed it for up to 12 steps, towards 0.12 eV/Å. Atoms tagged 0 stayed where the potentials put them, and those tagged 2 moved as one body. The undoped stacks' and crystalline oxides' values were calculated beforehand in the DFT code, with the same PAW files. A threshold shift is the vacuum step of a blank, which is the same stack with a layer of HfO₂, less this stack's.", "check_against_measurements": "This method missed its check: for six elements, differences between mean shifts were 0.32 V off, where 0.25 was allowed and predicting no change gives 0.44. That supports a large change's direction, and not its size. The other quantities are unchecked. No measured shift was compared for Lu. Measured with Ti alone, in other stacks: about +0.25 V for 1 nm of its oxide (Maeng et al., Applied Physics Letters 96, 082905, 2010).", "limits": "There is no silicon channel, gate metal or fixed charge, and the layer was put at the interface by hand. The potentials have no explicit long-range electrostatics. PET-MAD's energies favour large dipoles more than r²SCAN's do, so it probably exaggerates differences between layers. The slab's free faces can set its gap. The melt's height is fixed by an assumed volume for each oxide, which the added thickness mostly repeats.", "note": "This is one small glass. Its step scatters from glass to glass by 0.6 to 1.2 V, depending on the layer, so only the mean of many is a prediction. A state's shares are as the DFT code divides it among the atoms, and another division would give other shares.", "zero_of_the_shifts": "The blank only adds HfO₂ to HfO₂, which should shift nothing, yet its vacuum step lies 0.26 ± 0.05 V from that of the stack with no layer, for an unknown cause. So the zero of these shifts is unsure by about that much, and those from the blank were mostly more negative than the measured ones. This layer's mean shift is negative from the blank and positive from the stack with no layer, so the calculation doesn't show which way it moves a threshold.", "threshold_shift_of_all_cells_V": {"mean": -0.128, "standard_error": 0.069, "cells": 127, "mean_from_the_stack_with_no_layer": 0.135}, "r2SCAN": {"vacuum_step_hafnia_less_silica_eV": -1.617, "slab_gap_eV": 3.551, "highest_filled_state_shares": {"O": 0.92, "Si": 0.02, "Hf": 0.01, "Ti": 0.02, "Lu": 0.04}, "lowest_empty_state_shares": {"O": 0.23, "Si": 0.0, "Hf": 0.06, "Ti": 0.71, "Lu": 0.0}, "threshold_shift_V": -0.386, "largest_force_left_eV_per_angstrom": 0.099, "dopants": {"Lu": {"effective_coordination_number": 4.96, "oxygen_bond_angstrom": 2.198, "share_of_its_oxygens_on_Si": 0.37, "share_of_its_oxygens_on_Hf": 0.53}, "Ti": {"effective_coordination_number": 4.13, "oxygen_bond_angstrom": 1.844, "share_of_its_oxygens_on_Si": 0.29, "share_of_its_oxygens_on_Hf": 0.53}}, "Si_O_Si_bridges": 42, "oxygens_on_one_Si": 12, "O_O_bonds": 0}, "structure_from_the_learned_potentials": {"cell_angstrom": [10.5, 10.5, 30.0], "elements": "O O Si O Si Si Si O O O O Si O O O O O O O Si O Si O Si O Si Si O O Si O Si O O O O O Si O O Si O Si Si O O Si O O O O Si Si O O O Si O Si O O O O O O O O Si O Si Si O Hf O O Hf O Hf O O Hf O Hf O O O O O Hf Hf O O Hf O O O O Hf O O Hf O O O O O O O Hf Hf O O O O Hf O Hf O Hf Hf O O Hf Hf Hf O O Hf O O Hf O Hf O O O O Hf O Hf O O O O Ti O O O O Lu O Ti Lu O O O Lu O Lu O O Ti O Ti O O", "tags": "0111000110110110100101010110110110111100010001011111101100011000100111012211111112222121122112112121121111221221212222211222112122222111221121211111111111111111111111", "positions_angstrom": [[1.367, 3.552, 9.376], [2.417, 3.245, 11.853], [6.9, 4.847, 9.909], [6.369, 0.568, 14.182], [2.68, 0.043, 7.581], [1.785, 3.06, 7.879], [7.221, 2.867, 6.264], [6.31, 8.413, 11.425], [8.828, 8.775, 11.156], [1.906, 1.447, 7.812], [4.307, 0.687, 12.432], [3.798, 7.724, 13.917], [5.672, 4.278, 8.968], [8.894, 0.114, 13.808], [4.733, 6.903, 12.913], [3.459, 10.0, 8.927], [1.163, 3.446, 14.106], [0.466, 3.497, 6.954], [2.461, 7.602, 8.906], [8.747, 3.422, 11.87], [6.526, 1.433, 5.863], [2.286, 4.132, 13.196], [8.234, 2.994, 7.617], [7.399, 9.459, 10.893], [9.153, 5.465, 6.887], [6.16, 6.97, 12.149], [10.456, 10.206, 13.915], [6.089, 9.77, 7.097], [7.271, 0.334, 11.692], [4.706, 0.298, 13.9], [8.081, 5.749, 9.205], [10.408, 8.792, 11.118], [1.541, 1.209, 10.56], [5.876, 3.805, 6.477], [8.238, 2.924, 17.497], [0.483, 7.358, 11.52], [6.215, 5.785, 11.055], [1.241, 2.74, 10.791], [10.291, 7.312, 8.2], [7.688, 7.738, 7.675], [4.943, 3.433, 7.788], [9.025, 7.544, 17.07], [8.811, 6.591, 8.008], [9.366, 3.856, 6.734], [3.839, 0.305, 6.433], [3.555, 8.603, 11.024], [5.399, 0.698, 6.829], [1.074, 0.87, 14.114], [10.209, 2.954, 11.362], [7.822, 5.089, 15.484], [2.226, 7.889, 13.491], [1.011, 6.882, 12.984], [7.639, 0.883, 13.148], [5.242, 8.067, 8.887], [7.69, 3.638, 10.657], [3.553, 4.47, 14.18], [3.756, 8.474, 9.458], [8.5, 3.417, 5.345], [6.584, 8.789, 8.264], [4.328, 9.219, 14.248], [10.282, 6.738, 14.02], [1.533, 9.385, 7.284], [3.312, 3.668, 7.578], [7.314, 9.8, 9.313], [7.322, 6.893, 13.274], [0.505, 9.265, 9.677], [5.182, 1.82, 8.02], [0.996, 2.196, 15.085], [8.043, 2.414, 12.952], [3.497, 5.25, 15.642], [1.046, 8.33, 8.463], [0.446, 9.747, 12.368], [8.45, 9.64, 23.121], [4.952, 0.576, 24.648], [1.139, 7.536, 17.3], [1.467, 0.09, 19.297], [1.486, 9.338, 20.998], [3.877, 1.829, 16.805], [8.415, 9.357, 21.002], [5.022, 9.326, 20.97], [10.223, 2.964, 20.514], [10.197, 5.508, 22.839], [1.445, 4.389, 23.125], [3.2, 0.252, 22.836], [3.198, 5.5, 22.83], [1.393, 6.847, 20.251], [10.2, 0.258, 22.828], [6.422, 6.113, 17.903], [6.702, 4.137, 16.873], [6.7, 6.976, 24.221], [1.448, 0.574, 24.649], [3.198, 4.146, 18.952], [4.912, 0.145, 19.419], [1.445, 3.016, 24.599], [3.478, 6.818, 18.577], [0.043, 3.942, 18.617], [4.944, 3.018, 24.603], [4.86, 5.3, 19.158], [3.197, 2.974, 22.643], [6.701, 0.957, 18.891], [6.799, 2.751, 20.512], [8.447, 5.828, 24.655], [10.24, 9.23, 19.094], [1.418, 4.11, 21.034], [0.055, 9.173, 15.122], [4.957, 1.672, 20.718], [10.198, 8.231, 22.642], [6.698, 8.229, 22.638], [6.858, 7.827, 20.639], [10.199, 6.978, 24.227], [4.949, 5.827, 24.644], [5.078, 6.799, 20.553], [10.2, 2.982, 22.641], [8.446, 4.032, 21.003], [3.2, 6.973, 24.218], [3.199, 8.226, 22.634], [10.2, 1.724, 24.223], [6.7, 0.257, 22.831], [6.7, 1.722, 24.226], [3.127, 2.862, 20.52], [1.424, 1.632, 20.647], [8.45, 0.575, 24.649], [1.449, 9.64, 23.12], [3.199, 1.723, 24.227], [10.215, 7.889, 20.611], [4.88, 4.204, 20.991], [8.448, 8.27, 24.594], [3.199, 7.854, 20.501], [4.948, 8.268, 24.592], [8.451, 3.016, 24.596], [4.948, 4.385, 23.124], [6.7, 5.504, 22.833], [8.449, 4.392, 23.126], [10.234, 1.343, 18.818], [5.819, 2.338, 16.452], [8.547, 6.842, 20.369], [1.451, 8.268, 24.593], [4.95, 9.639, 23.12], [8.509, 1.596, 20.599], [8.517, 0.042, 19.272], [1.451, 5.827, 24.65], [6.22, 3.784, 18.873], [6.694, 2.978, 22.646], [8.704, 10.287, 17.24], [8.616, 5.903, 14.06], [4.681, 10.481, 17.284], [4.668, 4.642, 16.585], [1.925, 2.282, 16.405], [1.732, 5.516, 12.644], [2.619, 10.365, 11.618], [8.935, 4.771, 12.726], [9.935, 2.612, 17.456], [3.049, 8.49, 17.118], [1.492, 10.049, 17.303], [3.774, 6.925, 15.375], [6.884, 8.848, 18.895], [6.777, 0.305, 16.517], [3.21, 9.319, 19.141], [1.564, 5.541, 18.336], [3.874, 1.138, 14.974], [3.245, 1.401, 18.858], [7.264, 7.705, 17.361], [9.992, 2.258, 15.661], [10.398, 8.852, 16.951], [2.097, 5.153, 16.358], [6.494, 8.668, 16.153]]}, "structure_after_r2SCAN": {"cell_angstrom": [10.5, 10.5, 30.0], "elements": "O O Si O Si Si Si O O O O Si O O O O O O O Si O Si O Si O Si Si O O Si O Si O O O O O Si O O Si O Si Si O O Si O O O O Si Si O O O Si O Si O O O O O O O O Si O Si Si O Hf O O Hf O Hf O O Hf O Hf O O O O O Hf Hf O O Hf O O O O Hf O O Hf O O O O O O O Hf Hf O O O O Hf O Hf O Hf Hf O O Hf Hf Hf O O Hf O O Hf O Hf O O O O Hf O Hf O O O O Ti O O O O Lu O Ti Lu O O O Lu O Lu O O Ti O Ti O O", "tags": "0111000110110110100101010110110110111100010001011111101100011000100111012211111112222121122112112121121111221221212222211222112122222111221121211111111111111111111111", "positions_angstrom": [[1.367, 3.552, 9.376], [2.495, 3.356, 11.788], [6.912, 4.839, 9.906], [6.584, 0.492, 14.147], [2.68, 0.043, 7.581], [1.785, 3.06, 7.879], [7.221, 2.867, 6.264], [6.378, 8.454, 11.423], [8.895, 8.64, 11.101], [1.906, 1.447, 7.812], [4.493, 0.526, 12.459], [3.961, 7.749, 13.982], [5.672, 4.278, 8.968], [9.092, 0.292, 13.936], [4.842, 6.98, 12.906], [3.459, 10.0, 8.927], [1.34, 3.477, 14.078], [0.466, 3.497, 6.954], [2.461, 7.602, 8.906], [8.823, 3.441, 11.827], [6.526, 1.433, 5.863], [2.446, 4.19, 13.163], [8.234, 2.994, 7.617], [7.512, 9.439, 10.875], [9.153, 5.465, 6.887], [6.256, 6.998, 12.125], [10.632, 10.294, 13.945], [6.089, 9.77, 7.097], [7.583, 0.312, 11.69], [4.925, 0.266, 13.944], [8.081, 5.749, 9.205], [10.472, 8.792, 11.132], [1.694, 1.219, 10.634], [5.876, 3.805, 6.477], [8.676, 3.212, 17.561], [0.67, 7.42, 11.55], [6.248, 5.793, 11.052], [1.315, 2.743, 10.796], [10.291, 7.312, 8.2], [7.688, 7.738, 7.675], [4.943, 3.433, 7.788], [9.422, 7.649, 17.193], [8.811, 6.591, 8.008], [9.366, 3.856, 6.734], [3.839, 0.305, 6.433], [3.57, 8.6, 11.025], [5.399, 0.698, 6.829], [1.35, 0.888, 14.062], [10.268, 2.888, 11.358], [8.12, 5.148, 15.416], [2.393, 8.0, 13.56], [1.192, 6.978, 13.022], [7.83, 0.921, 13.145], [5.242, 8.067, 8.887], [7.733, 3.639, 10.638], [3.746, 4.452, 14.123], [3.756, 8.474, 9.458], [8.5, 3.417, 5.345], [6.584, 8.789, 8.264], [4.48, 9.228, 14.464], [10.433, 6.828, 14.015], [1.533, 9.385, 7.284], [3.312, 3.668, 7.578], [7.314, 9.8, 9.313], [7.438, 6.912, 13.225], [0.505, 9.265, 9.677], [5.182, 1.82, 8.02], [1.322, 2.217, 15.067], [8.097, 2.481, 12.942], [3.728, 5.2, 15.599], [1.046, 8.33, 8.463], [0.448, 9.786, 12.38], [8.874, 9.808, 23.109], [5.376, 0.743, 24.636], [1.575, 7.701, 17.256], [1.881, 0.272, 19.251], [1.906, 9.524, 20.978], [4.311, 2.055, 16.74], [8.827, 9.536, 20.978], [5.435, 9.512, 20.945], [10.634, 3.154, 20.504], [10.622, 5.676, 22.827], [1.87, 4.556, 23.113], [3.624, 0.42, 22.824], [3.623, 5.667, 22.818], [1.804, 7.046, 20.234], [10.624, 0.425, 22.816], [6.711, 6.17, 17.764], [7.046, 4.192, 16.828], [7.124, 7.143, 24.209], [1.872, 0.742, 24.637], [3.585, 4.389, 19.0], [5.314, 0.337, 19.386], [1.87, 3.184, 24.587], [3.916, 7.021, 18.553], [0.506, 4.126, 18.647], [5.369, 3.185, 24.591], [5.264, 5.477, 19.184], [3.622, 3.141, 22.631], [7.12, 1.096, 18.896], [7.207, 2.916, 20.489], [8.871, 5.995, 24.643], [10.668, 9.404, 19.08], [1.833, 4.277, 21.042], [0.276, 9.261, 15.138], [5.357, 1.843, 20.708], [10.623, 8.398, 22.63], [7.123, 8.397, 22.626], [7.266, 8.016, 20.633], [10.624, 7.146, 24.215], [5.374, 5.994, 24.632], [5.502, 6.978, 20.554], [10.624, 3.149, 22.629], [8.852, 4.212, 20.976], [3.624, 7.14, 24.206], [3.624, 8.393, 22.622], [10.625, 1.892, 24.211], [7.125, 0.424, 22.819], [7.124, 1.89, 24.214], [3.536, 3.039, 20.505], [1.85, 1.805, 20.6], [8.875, 0.742, 24.637], [1.873, 9.807, 23.108], [3.624, 1.89, 24.215], [10.622, 8.069, 20.603], [5.335, 4.375, 20.986], [8.873, 8.437, 24.582], [3.616, 8.052, 20.477], [5.373, 8.435, 24.58], [8.876, 3.184, 24.584], [5.373, 4.552, 23.112], [7.124, 5.672, 22.821], [8.874, 4.559, 23.114], [10.63, 1.529, 18.787], [6.333, 2.366, 16.354], [8.949, 7.031, 20.341], [1.876, 8.436, 24.581], [5.375, 9.806, 23.108], [8.933, 1.778, 20.58], [8.94, 0.224, 19.252], [1.876, 5.994, 24.638], [6.533, 3.882, 18.826], [7.118, 3.145, 22.634], [9.097, 10.399, 17.248], [8.792, 5.955, 13.954], [5.086, 10.643, 17.254], [4.892, 4.437, 16.474], [2.334, 2.379, 16.312], [1.947, 5.628, 12.725], [2.693, 10.341, 11.741], [9.085, 4.822, 12.61], [10.353, 2.826, 17.462], [3.488, 8.711, 17.066], [1.876, 10.211, 17.267], [4.033, 6.868, 15.378], [7.241, 8.946, 18.842], [7.185, 0.333, 16.46], [3.611, 9.517, 19.113], [1.964, 5.75, 18.332], [4.205, 1.25, 14.966], [3.673, 1.625, 18.794], [7.638, 7.771, 17.359], [10.355, 2.233, 15.727], [10.772, 8.969, 16.979], [2.35, 5.167, 16.363], [6.906, 8.708, 16.1]]}, "run_times": ["melt and quench of 2 cells with the learned potential PET-MAD, 64 runs (166 atoms): 2,174 to 5,168 s each on 4 vCPUs (AMD EPYC, Intel Xeon).", "r²SCAN relaxation, 128 runs (166 atoms): 127 to 1,199 s each on 16 vCPUs (AMD EPYC, Intel Xeon).", "HSE06 single point, 3 runs (166 atoms): 508 to 997 s each on 16 vCPUs (AMD EPYC, Intel Xeon)."]}